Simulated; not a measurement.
{"film": "amorphous In–Ti oxide (In:Ti = 5:1)", "defect": "an oxygen vacancy", "series": "Oxygen vacancies in amorphous In–Ti oxide (In:Ti = 5:1), from site to site", "method": "Plane-wave PAW DFT in our DFT code, at the one k-point (¼, ¼, ¼) and at the film's own fixed lattice. r²SCAN found the structures, with the middle of a smooth cutoff at 330 eV in the searches and then at 540 eV. HSE06, DD-PBE0 and HISS are single points at those structures, at 510 eV. DD-PBE0 has 1/ε∞ = 0.24 of exact exchange, by the film's calculated ε∞, and HISS is a double range-separated hybrid. An even number of electrons was relaxed without spin, and then tested for a lower magnetic state in r²SCAN, but in the hybrids' single points only at saddles with a narrow gap, and where Ti has about a fifth or more of r²SCAN's highest filled level. \"HSE06, relaxed\" is no single point, but has each structure converged again in HSE06. At each charge DFT relaxed starting structures about the site, and for a full shell that stayed there a learned potential proposed more. The lowest form at the site was taken, which needn't be the lowest in the cell. Where hops were searched, it then settled, step by step, into any lower minimum that it reaches with its electrons kept, either over less than 0.2 eV or, if that minimum is no hop away, by a way no higher than its lowest hop. Values are for the settled form unless they say otherwise. No search was made for single electrons on one or two Ti ions, which r²SCAN may not hold. A vacancy lies at that O site of the perfect film which is left over when all O are matched to those by the least movement, so it can move while trapped electrons stay on some of the same metals. An ionised one often settles at another site, and its main level then includes that move. Annealing, which wasn't done, would let an ionised one find lower sites and the glass close up further about it, and so raise its levels. Where no other start held two electrons, some moved metals or an O by 1 to 3 Å to make room for them, and how fast such a form arises is unknown. A formation energy has the Fermi level at the conduction edge, counts O from ½O₂ and H from ½H₂ at rest, and has Kumagai and Oba's correction for a charge's images. A level (q/q′) is the Fermi level at which those charges tie. Levels are counted from the same method's conduction edge in the perfect cell, with its atoms at rest, so a negative one is in the gap and a positive one in the band. That edge is at Γ, from a 2×2×2 mesh. Electrons that spread over more than a quarter of the atoms are the band's, and give no value. Atoms' shares and charges, lengths and harmonic wavenumbers are r²SCAN's. A free energy adds the ideal gas and three modes for each atom that comes or goes, and no other change in the film's vibrations or edges. To see whether the glass itself had relaxed, each full shell's form was undone, with any missing O put back in the best of up to 25 holes. A form one hop away wasn't, and may include such a gain. It's the end of one of the lowest few hops, and others may end lower. A metal counts as bonded to O and to H within 2.65 and 2.45 Å for In and 2.55 and 2.3 Å for Ti. A bond to O is broken or made if it passes that by 0.15 Å on both sides. Coordinates are in Å from the O, the vacant site, the H or the middle of two H.", "film's_making": "The film is modelled by 6 cubic and periodic cells of 155 atoms, with no surface and no hydrogen of their own. They're fully oxidised (In at +3, Ti at +4), so no cation dopes them, and they have no carriers. A learned potential cooled each from a melt, at 30 K/ps from 1,900 to 700 K, at no pressure. Its cations began mixed at random, and cells so small can't show whether they would separate. 1 more of this film's cells was dropped for beginning to crystallise. r²SCAN relaxed the cells to zero pressure, though a cube keeps a shear stress, mostly of 1 to 2 GPa, and aged them: it put a vacancy (neutral, and +2) or a proton at each O, or a hydride beside each metal atom, relaxed, undid that and relaxed again, and kept forms that were over 0.04 eV lower with no O–O or metal–metal bond. A wider search can still find lower ones. A sputtered or ALD film isn't made so, and its structure may differ.", "known_errors": "A random sample of defects was repeated, across some tens of amorphous oxides of In or Sn with various other cations. At the same structures, 34 r²SCAN levels differed in VASP by 0.03 eV, and 70 formation energies by 0.05 (root mean squares; 2 and 4% of the gap). From each method's conduction edge, 136 levels lay on average 0.53 eV higher in r²SCAN than in the RPA with G₀W₀'s edge, and 0.38 higher in HSE06 (20 and 14% of G₀W₀'s gap). DD-PBE0's and HISS's differed from the RPA's by 2 and 4% of it (root mean squares), though their gaps are 19 and 23% wider. None of those was a one-electron level, or that of a hydroxyl's own search. The following tests are of the same methods in amorphous In–Ga–Zn oxides, and not in this film. At 34 sites r²SCAN's search was repeated with twice the effort and another seed. Of their 60 forms, 49 kept their energy within 0.05 eV. Seven came out lower, by up to 0.4 eV (about 30% of r²SCAN's gap), and four higher, by up to 0.75. Forms in five compositions were relaxed again in cells eight times as large, in r²SCAN at the lower cutoff and with no new search. Some bare vacancies then gave their electrons to the band, and fell by 0.4 to 1.5 eV (30% of r²SCAN's gap or more), so the small cell can hold forms that a film wouldn't. They were all three neutral ones whose filled level lay within 0.3 eV of the conduction edge, three of 13 from there to 0.7, and seven of nine at +1 within 0.6, but none of 13 deeper forms. With electrons kept at the defect, 39 levels moved by 0.05 eV (root mean square; 4% of that gap), and 81 formation energies by 0.06, but 20 others, in which more than five atoms move over 0.5 Å, by 0.18 (15%). Where the ionised vacancy barely stays at its site, how far it settles depends on the search. ", "lab_check": "Nothing that this method gives for defects in this film has been checked against measurements. Against six measured amorphous oxides with Sn or Mg, HSE06's gaps were on average 31% too narrow, and HISS's and DD-PBE0's 12 and 15% off (root mean squares). What follows is of the same method in oxides of In, Ga and Zn alone. We found no measured thermodynamic level or formation energy of this defect in an amorphous film, so those and their trends with composition are unchecked. In crystalline ZnO, each method makes the vacancy deep, with no stable +1 charge, as is observed. Its filled level's depth there was 32% (1.0 eV) less than its absorption peak's energy in HSE06, which misses our bar of 0.8 eV, and 9 to 11% less in DD-PBE0 and HISS. With no bar set, 53 neutral vacancies' filled levels in amorphous InGaZnO₄ were compared with the mean optical depths of states in two sorts of transistor, which were put down to vacancies only by comparison with DFT. On average HSE06's were 17 and 31% too shallow, DD-PBE0's 36 and 13% too deep, and HISS's within 15%. HSE06's gap of amorphous InGaZnO₄ is 21% under measured ones, and DD-PBE0's and HISS's are 8 to 9% over.", "cell": {"atoms": "In50 Ti10 O95", "side_Å": 12.61, "film's_density_g/cm³": 6.37}, "site": "cell 5, site 91 (In2Ti), an O that was chosen at random, apart from its cell's others", "that_O_in_the_perfect_film": {"its_metals_(and_how_many_O_each_has)": "Ti at 1.77 Å (4 O), In at 2.17 Å (6 O), In at 2.18 Å (6 O)", "Bader_charge_e": -1.2, "electron's_potential_energy_over_the_mean_at_O_eV": -0.01, "atoms_within_3.5_Å_xyz": "O 0.00 0.00 0.00; Ti -0.71 -0.42 1.57; In 1.25 1.72 -0.47; In 0.36 -1.42 -1.63; O -2.40 1.14 0.06; O 2.33 0.82 1.11; O 1.79 0.33 -2.12; O 0.31 -1.88 2.07; O -0.93 -2.70 -0.44; O -1.06 -0.43 -2.74; O -0.30 0.76 2.92; O 0.26 2.91 1.01; O 2.28 -1.96 -0.80; O -2.54 -0.79 1.80; O 0.08 2.65 -2.04; In 2.63 -1.71 1.32; In -2.59 0.73 -2.12"}, "cell's_gap_eV": {"r²SCAN": 1.74, "HSE06": 2.69, "DD-PBE0": 3.3, "HISS": 3.6, "HSE06, relaxed": 2.76}, "calculated_static_permittivity_in_the_correction": 18.1, "charges": [{"charge": "+2", "starting_structures": "29, of which 4 went to another place or bonding", "film's_change": {"furthest_move": "O by 1.03 Å", "move_over_0.5_Å": "5 O, 1 In and 1 Ti", "bonds_broken": "4 In–O", "bonds_made": "3 In–O and 3 Ti–O"}, "atoms_within_3.5_Å_xyz": "Ti -0.81 0.12 1.51; O 0.14 -1.41 1.15; O -2.05 0.85 0.03; O -0.05 2.02 1.11; In 1.47 2.05 -0.43; In 0.28 -1.89 -1.84; O 1.78 0.49 -1.91; O 2.33 0.82 1.08; O -0.92 -0.45 -2.64; O 2.22 -1.94 -0.94; In 2.44 -1.52 1.16; O -0.16 0.53 3.20; O -2.50 -0.49 2.04; In -2.50 0.72 -2.16; O -1.13 -3.19 -0.77", "formation_energy_eV": {"r²SCAN": 2.99, "HSE06": 3.15, "DD-PBE0": 3.72, "HISS": 4.25, "HSE06, relaxed": 3.24}, "of_which_the_images'_correction_in_r²SCAN_eV": 0.29, "a_lower_form_one_hop_away": {"hop": "the vacancy moves", "barrier_in_r²SCAN_eV": 0.56, "formation_energy_eV": {"r²SCAN": 2.19, "HSE06": 2.33, "DD-PBE0": 2.9, "HISS": 3.33, "HSE06, relaxed": 2.4}}}, {"charge": "+1", "starting_structures": "7, of which 7 gave electrons to the conduction band", "no_form": "r²SCAN found none here, and the hybrids weren't tried."}, {"charge": "0", "starting_structures": "31, of which 19 gave electrons to the conduction band", "trapped_electrons": {"of_the_highest_filled_level": "In with 3 O has 27% (and gains 0.86 e), Ti with 5 O has 20% (and gains 0.15 e)", "closest_of_those_metals": "In–Ti at 2.93 Å, against 3.51 in the perfect film"}, "film's_change": {"furthest_move": "O by 0.98 Å", "move_over_0.5_Å": "3 O and 2 In", "bonds_broken": "2 In–O", "bonds_made": "3 In–O and 3 Ti–O"}, "atoms_within_3.5_Å_xyz": "In 0.32 -0.91 -1.14; Ti -0.74 0.01 1.43; O -2.11 0.85 0.03; O -0.08 2.02 1.11; O 0.21 -1.70 1.82; In 1.46 2.12 -0.39; O 2.30 0.84 1.07; O 1.83 0.53 -1.93; O -0.94 -0.43 -2.73; O 2.32 -1.90 -0.86; O -2.45 -0.66 1.91; O -0.14 0.55 3.17; In 2.65 -1.74 1.25; In -2.52 0.70 -2.19; O 0.18 2.85 -1.99", "trapped_electrons'_Kohn–Sham_level_eV": {"r²SCAN": -0.36, "HSE06": -0.85, "DD-PBE0": -1.45, "HISS": -1.33, "HSE06, relaxed": -1.0}, "formation_energy_eV": {"r²SCAN": 4.43, "HSE06": 4.24, "DD-PBE0": 4.24, "HISS": 4.67, "HSE06, relaxed": 4.23}}], "level_(+2/0)_from_the_conduction_edge_eV": {"r²SCAN": 0.72, "HSE06": 0.54, "DD-PBE0": 0.26, "HISS": 0.21, "HSE06, relaxed": 0.5}, "that_level_with_the_lower_forms_one_hop_away_eV": {"r²SCAN": 1.12, "HSE06": 0.95, "DD-PBE0": 0.67, "HISS": 0.67, "HSE06, relaxed": 0.92}, "stable_charge_at_the_conduction_edge,_before_any_hop": {"r²SCAN": "+2", "HSE06": "+2", "DD-PBE0": "+2", "HISS": "+2", "HSE06, relaxed": "+2"}, "those_methods_agree_on_it": true, "notes": ["At charge +2, the film doesn't go back once the defect is undone, but in r²SCAN stays 0.22 eV over where it began.", "At charge 0, r²SCAN's search found a way under 0.2 eV high on which it gives electrons to the conduction band."], "note_on_the_runs": "A run of rough relaxations has up to four, with the time of all and the steps of the longest.", "run_times": ["rough r²SCAN relaxations of a search, in our DFT code, 38 runs (154 to 155 atoms): 64 to 1,712 s each on 4 vCPUs (AMD EPYC, Intel Xeon).", "relaxations with a learned potential, and not DFT, 2 runs (154 atoms): 7 to 9 s each on one shared H100.", "r²SCAN relaxation and single point, in our DFT code, 4 runs (154 to 155 atoms): 279 to 677 s each on 8 vCPUs (AMD EPYC, Intel Xeon).", "single points in HSE06, DD-PBE0, HISS, with the search for lower states, in our DFT code, 2 runs (154 to 155 atoms): 708 to 1,399 s each on 16 vCPUs (AMD EPYC, Intel Xeon).", "HSE06 relaxation and single point, in our DFT code, 3 runs (154 to 155 atoms): 585 to 1,389 s each on 16 vCPUs (AMD EPYC, Intel Xeon).", "single points in HSE06, DD-PBE0, HISS, with the search for lower states, in our DFT code (154 atoms): 1,921 s on 32 vCPUs (AMD EPYC).", "the molecule O₂ in each method, in our DFT code (2 atoms): 331 s on 8 vCPUs (AMD EPYC 9755).", "r²SCAN force constants by finite differences, in our DFT code (155 atoms): 235 s on 8 vCPUs (AMD EPYC).", "single points in r²SCAN, HSE06, DD-PBE0, HISS, with the search for lower states, in our DFT code (155 atoms): 158 s on one H100.", "single points in HSE06, with the search for lower states, in our DFT code (155 atoms): 47 s on one H100."]}